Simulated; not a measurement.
{"formula": "MnRuAs", "space_group": "P-62m", "property": "core-level shift in X-ray photoemission", "of": {"line": "Mn 2p", "reference": "ferromagnetic MnP, in space group 62"}, "method": {"name": "r²SCAN without spin–orbit coupling, with a core electron lifted to the Fermi level on one atom in a supercell of 81 atoms, and the valence electrons relaxed (ΔSCF). Our own script subtracts the reference crystal's result", "program": "VASP 6.6.1", "known_error": "Our only tests on magnets were ten lines of Fe, Co, Ni, NiO, Co₃Sn₂S₂, CuBi₂O₄ and VN (to which r²SCAN gives moments), of which divalent Cu's lay 1.5 eV below the measured one, and the others from 0.7 below to 0.4 above, while in ionic oxides without moments most lines were about 1 eV too high."}, "notes": ["A positive shift is a higher binding energy than the reference's. The initial-state part is from the level's depth in the ground state, and the screening part is positive where the hole is screened less well than in the reference. Satellites, vibrations and surfaces are left out.", "The level's depth is from the crystal's own cell, and the screening part from two runs of the supercell with the same settings, with the hole and without. There the hole's atom is a species of its own, and the others may have softer PAW files.", "The reference was calculated at its measured structure.", "The remaining notes are on the crystal's structure and ground state.", "r²SCAN can give a metal moments that are too large, or that the real one lacks, and can choose the wrong order.", "r²SCAN's large moments on Mn made several metals' volumes over 5% too large in our tests."], "caution": "Some of these results are doubtful; see the notes after them.", "structure": {"cell": {"a": 6.518, "c": 3.611}, "sites": [["Mn", "3f", 0.4032, 0, 0], ["Ru", "3g", 0.743, 0, 0.5], ["As", "1a", 0, 0, 0], ["As", "2d", "1/3", "2/3", 0.5]], "relaxed_in": "r²SCAN", "starting_structure": "a measured one from the Crystallography Open Database"}, "values": {"binding_energy_shift_eV": null, "counted_from": "the Fermi level", "reference_counted_from": "the Fermi level"}, "ground_state": {"method": "r²SCAN", "program": "our DFT code", "energy_above_hull_meV_per_atom": 0, "magnetic_order": "ferromagnetic"}, "notes_on_the_results": {"notes": ["Without any hole, VASP's electrons ended with other moments or a much narrower gap, and so not in the crystal's own state. These numbers are that other state's, and aren't counted as this crystal's values.", "These are the figures that aren't counted. Mn: 637.30 eV, which is 1.40 lower than in ferromagnetic MnP: −0.17 from the level's depth in the ground state, and −1.23 from the screening of the hole.", "The spins were started in the crystal's ferromagnetic order. The calculated moment on Mn, if it is real, would split the line into a multiplet. That is left out, since the level is averaged over both spins, so a spectrum's tallest peak may lie elsewhere.", "In the reference, the hole changes its atom's moment from 1.9 to 0.3 μB, which is part of the screening there.", "The remaining notes are on the crystal's structure and ground state.", "Learned potentials relaxed some other structures of this formula and put them higher, and DFT didn't calculate them, so one may still be lower."]}, "run_times": {"this_property": ["VASP, r²SCAN ground state with its core levels, 2 runs (896 k-points, spin-polarised): 4.5 min (8 atoms) and 5.4 min (9 atoms) on 16 vCPUs.", "VASP, r²SCAN ΔSCF core-level binding energy from a ground state and a core-hole run, 2 runs (spin-polarised): 39 min (32 atoms, 4×4×4 k-mesh) and 5.2 h (81 atoms, 3×3×3 k-mesh) on 16 vCPUs (Intel Xeon).", "Together these used 95 vCPU-hours.", "Its runs, timed or not, include those on its reference."]}}